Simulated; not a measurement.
{"formula": "ZrS2", "space_group": "P-3m1", "property": "an insulator's quasiparticle gap, as photoemission measures it", "method": {"name": "G₀W₀, starting from the crystal as relaxed in r²SCAN+rVV10", "program": "dft", "settings": {"start": "PBE"}, "as_run": ["G₀W₀ from PBE, by the DFT code, on the structure that r²SCAN+rVV10 relaxed in the DFT code, with the screening's full dependence on frequency and without spin–orbit coupling or phonons."], "by_quantity": ["band gap, least direct gap: G₀W₀ from PBE"], "in_general": "One step of many-body perturbation theory corrects a starting functional's band edges for screened exchange and correlation. Excitons, phonons and spin–orbit coupling, which usually lower absorption edges, are left out. Started from r²SCAN it averaged 0.1 eV above 24 simple solids' measured gaps, and started from HSE06 0.3, scattering by 0.2. From r²SCAN, shallow filled d levels left gaps too narrow, by 1.4 eV in CuCl and 0.5 in ZnO, probably partly because our basis is incomplete. The DFT code calculates the quasiparticle levels. Our own scripts extrapolate them in plane waves and k-points, interpolate the corrections onto the crystal's denser bands, and for heavy atoms may estimate spin–orbit coupling from its effect in r²SCAN.", "caveats": ["One step of GW depends on its start. From PBE it usually leaves gaps too narrow, most with shallow filled d levels, or where it more than doubles PBE's gap."]}, "notes": ["G₀W₀ from PBE, by the DFT code, on the structure that r²SCAN+rVV10 relaxed in the DFT code, with the screening's full dependence on frequency and without spin–orbit coupling or phonons."], "caution": "Some of these results are doubtful; see the notes after them.", "structure": {"cell": {"a": 3.674, "c": 5.86}, "sites": [["Zr", "1a", 0, 0, 0], ["S", "2d", "1/3", "2/3", 0.2462]], "relaxed_in": "r²SCAN+rVV10", "starting_structure": "a calculated one from the Materials Project"}, "values": {"band_gap_by_G₀W₀_from_PBE_in_eV": 1.83, "least_direct_gap_by_G₀W₀_from_PBE_in_eV": 2.54, "excess_of_the_least_direct_gap_over_the_band_gap_by_G₀W₀_from_PBE_in_eV": 0.72}, "notes_on_the_results": {"notes": ["Band gap by G₀W₀: 1.83 eV, indirect, from Γ to L. The least direct gap is 2.54 eV, at Γ.", "In PBE, G₀W₀'s two edge states lie 0.89 eV apart. With bare exact exchange in place of PBE's exchange and correlation they would lie 7.8 eV apart, so screening takes back 6.0 eV. The quasiparticles' weights Z are 0.73 at the top and 0.75 at the bottom.", "Convergence: 240 k-points, with the screening and the empty bands cut off at 100 eV, give an unconverged 1.73 eV. Extrapolating the mesh, from 144 and 240 points, changes that by +0.04 eV. Extrapolating the basis, by runs with harder PAW files and cutoffs of up to 400 eV on a coarser mesh, and by a remainder that is fitted to higher cutoffs in small cells, changes it by +0.06 eV. An edge lies between the mesh's points, where the correction is interpolated. The numerical error is about ±0.07 eV, mostly from the basis.", "Spin–orbit coupling changes r²SCAN's gap by under 0.02 eV."], "on_the_method": {"caveats": ["An edge lies between the mesh's points, where the correction is interpolated. The numerical error is about ±0.07 eV, mostly from the basis."], "uncertainty_of_the_calculation": {"band gap": "0.07 eV"}}}, "run_times": {"this_calculation": ["G₀W₀@PBE quasiparticle energies with their ground state, 6 runs (3 atoms): from 4 s (9 k-points, 168 bands, 100 eV screening cutoff) to 4.6 min (240 k-points, 168 bands, 100 eV screening cutoff) on 4 vCPUs (Intel Xeon), summing to 9.7 min.", "r²SCAN+rVV10 single point with band energies (3 atoms, 144 k-points, bands at 48 k-points): 3 s on 4 vCPUs (AMD EPYC).", "r²SCAN single point, 2 runs (3 atoms): 1 s (144 k-points) and 2 s (700 k-points) on 4 vCPUs (AMD EPYC).", "r²SCAN single point with band energies, 3 runs (3 atoms, 144 k-points): from 1 s (bands at 2 k-points) to 2 s (bands at 41 k-points) on 4 vCPUs (AMD EPYC), summing to 5 s.", "r²SCAN+SOC single point with band energies (3 atoms, 144 k-points, with a search for the band edges over many further k-points): 27 s on 4 vCPUs (Intel Xeon).", "Together these used 41 vCPU-minutes."]}}